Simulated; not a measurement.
{"material": "amorphous Ti₀.₇Mg₀.₃O₁.₇ on 4H-SiC", "family": "amorphous insulators on GaN and silicon carbide", "design": {"channel": "4H-SiC", "host": "Ti", "guest": "Mg", "share": 0.3, "nitrogen": 0}, "what": "one cell of amorphous Ti₀.₇Mg₀.₃O₁.₇", "formula": "Mg12Ti28O68", "method": "Quenched from the melt with the learned potential PET-MAD, which also gave the vibrations, and relaxed with its cell in r²SCAN (our DFT code). The gap with vibrations is from one snapshot, so its difference from the gap at rest is noisy. A gap is at Γ. It passes over one filled level for every 20 anions, and up to as many empty ones that are spread over fewer than ten atoms. The number of empty levels that are passed over is 2 in r²SCAN, 2 in HSE06, and in dielectric-dependent PBE0 2 at rest and 3 in the snapshot. So those four gaps may not all end on the same level. With 2 empty levels passed over in each, and the same filled ones, the gaps would be 3.32, 4.52, 5.33 and 4.95 eV. Our DFT code is version 0.2.0, and VASP is version 6.6.1, in our patched build r10. PET-MAD gives forces in two ways, as the gradient of its energy and by a quicker direct prediction, which needn't agree with it. This cell was quenched with the gradient, and the glasses in the method's own check against measurements with the direct forces. The optical permittivity is from r²SCAN in VASP.", "check_against_measurements": {"summary": "Barriers for holes were compared with 18 photoemission values from three groups, mostly of simple oxides on GaN. A change of insulator within one group's values was 0.63 eV off, against 1.03 eV for predicting no change, but among the metal oxides alone it was hardly better than predicting no change. Barriers for electrons failed the same check (1.6 eV off, no better than no change), and oxynitrides, the interface's own dipole and the other properties are unchecked.", "properties": {"barrier for holes": {"bar": "missed, with an error in a change of 0.63 eV, where 0.5 was allowed and predicting no change gives 1.03", "least_change_taken_as_resolved": "0.65 eV"}}, "failed": {"barrier for electrons": "an error in a change of 1.63 eV, against a bar of 0.50 and 1.60 for predicting no change"}}, "known_limit": "Against 12 measured cases on GaN and SiC, ten of this method's conduction edges were within about 0.8 eV, as often high as low. MgO's was about 3 eV too low, and that of an oxide of Al and Ti 1.5 eV too high. So a change in the barrier for electrons between insulators was no better than predicting none.", "caveats": ["By our own rule, a cell is partly crystallised if its cations' strongest Bragg peak is over half a perfect crystal's. Glassy ones have 0.15 to 0.4 of it, and some lie between.", "The hybrid's gaps of these glasses can miss those of real films by about 2 eV either way. Silica's is 9.9 eV against a measured 8.9 (Afanas'ev and Stesmans, 2000), and MgO's barriers on GaN are 2.3 eV for holes and 0.1 for electrons, against a measured 1.2 and 2.8 (Supardan and colleagues, 2019)."], "quench_ps": 13.8, "partly_crystallised": false, "density_g_cm3": 3.214, "optical_permittivity_zz": 3.944, "gap_ev": {"r2scan": 3.318, "hse06": 4.524, "dielectric_dependent_pbe0": 5.332, "dielectric_dependent_pbe0_with_vibrations": 5.123}, "cations": {"Mg": {"anions_around": 4.833, "median_bond_angstrom": 2.064}, "Ti": {"anions_around": 5.107, "median_bond_angstrom": 1.887}}, "largest_force_left_ev_angstrom": 0.043, "structure_from_learned_potential": {"lattice_angstrom": [[11.259, 0.0, 0.0], [0.0, 11.259, 0.0], [0.0, 0.0, 11.259]], "sites_fractional": [["O", 0.385, 0.7025, 0.9327], ["O", 0.2051, 0.6643, 0.6247], ["Mg", 0.2977, 0.4606, 0.3245], ["O", 0.9545, 0.0311, 0.2904], ["O", 0.4492, 0.774, 0.4627], ["O", 0.7086, 0.5791, 0.8423], ["O", 0.1158, 0.4367, 0.2696], ["O", 0.5915, 0.7317, 0.2367], ["O", 0.2838, 0.4991, 0.7825], ["Ti", 0.8866, 0.4604, 0.3852], ["O", 0.4546, 0.4782, 0.2299], ["Ti", 0.0537, 0.019, 0.1396], ["O", 0.7232, 0.4896, 0.3515], ["Ti", 0.41, 0.5716, 0.85], ["O", 0.9946, 0.7864, 0.2901], ["Ti", 0.755, 0.6807, 0.9538], ["O", 0.7122, 0.5563, 0.058], ["Ti", 0.124, 0.2657, 0.3049], ["Ti", 0.9509, 0.7692, 0.1359], ["O", 0.3036, 0.96, 0.9742], ["O", 0.1211, 0.9261, 0.6316], ["O", 0.0564, 0.2047, 0.174], ["Ti", 0.3429, 0.8898, 0.4162], ["Ti", 0.8776, 0.375, 0.6924], ["Ti", 0.1767, 0.7479, 0.275], ["Mg", 0.2092, 0.332, 0.7458], ["O", 0.5064, 0.4654, 0.9331], ["O", 0.6834, 0.6423, 0.5562], ["Ti", 0.3475, 0.5134, 0.6063], ["O", 0.9276, 0.6635, 0.9755], ["Ti", 0.9704, 0.7224, 0.8288], ["Ti", 0.6562, 0.1656, 0.1218], ["Ti", 0.6275, 0.8462, 0.1275], ["Mg", 0.4587, 0.3567, 0.0773], ["Mg", 0.001, 0.9054, 0.4245], ["O", 0.9885, 0.563, 0.4609], ["O", 0.5216, 0.146, 0.6809], ["O", 0.3461, 0.8616, 0.7511], ["O", 0.7824, 0.0343, 0.7476], ["Mg", 0.6813, 0.9019, 0.8094], ["O", 0.9539, 0.9124, 0.0678], ["O", 0.7696, 0.104, 0.4655], ["Ti", 0.0377, 0.5116, 0.1532], ["Mg", 0.817, 0.7346, 0.6255], ["O", 0.5227, 0.2187, 0.2178], ["O", 0.9284, 0.1852, 0.9211], ["O", 0.0993, 0.6648, 0.1356], ["Mg", 0.7277, 0.6147, 0.2243], ["Mg", 0.4615, 0.9766, 0.6701], ["O", 0.3061, 0.1053, 0.1542], ["Ti", 0.332, 0.9461, 0.1497], ["O", 0.5959, 0.3312, 0.4496], ["O", 0.8727, 0.2214, 0.6747], ["Ti", 0.201, 0.8132, 0.7044], ["O", 0.4279, 0.2251, 0.9683], ["O", 0.6445, 0.3409, 0.0761], ["O", 0.2563, 0.6253, 0.3306], ["O", 0.8174, 0.4339, 0.5523], ["Ti", 0.0553, 0.2499, 0.9989], ["Ti", 0.6701, 0.444, 0.9464], ["O", 0.682, 0.1496, 0.9469], ["O", 0.7804, 0.3557, 0.8345], ["O", 0.3315, 0.9888, 0.5432], ["O", 0.7742, 0.203, 0.225], ["O", 0.1815, 0.2783, 0.9108], ["O", 0.5943, 0.8455, 0.6574], ["Ti", 0.6438, 0.466, 0.5295], ["Mg", 0.5262, 0.1477, 0.8588], ["O", 0.8247, 0.79, 0.8045], ["O", 0.1765, 0.1471, 0.3997], ["O", 0.4578, 0.6275, 0.7035], ["O", 0.3366, 0.8026, 0.2484], ["O", 0.5216, 0.9737, 0.845], ["Ti", 0.3868, 0.168, 0.2988], ["O", 0.9001, 0.5429, 0.2336], ["Mg", 0.4409, 0.6575, 0.2892], ["Mg", 0.2808, 0.1402, 0.9802], ["O", 0.215, 0.469, 0.5156], ["Ti", 0.0858, 0.5496, 0.5881], ["O", 0.416, 0.1983, 0.453], ["Ti", 0.1714, 0.0743, 0.558], ["O", 0.4708, 0.5381, 0.499], ["O", 0.9963, 0.0752, 0.5198], ["O", 0.9504, 0.3036, 0.3762], ["O", 0.472, 0.8798, 0.081], ["Ti", 0.4164, 0.8681, 0.9141], ["O", 0.6012, 0.3925, 0.6589], ["O", 0.3709, 0.3552, 0.6402], ["Ti", 0.4969, 0.2667, 0.5787], ["O", 0.1667, 0.9084, 0.1725], ["O", 0.6593, 0.0045, 0.1533], ["O", 0.9651, 0.6419, 0.6877], ["O", 0.191, 0.1773, 0.6649], ["Ti", 0.5415, 0.7146, 0.5858], ["O", 0.1109, 0.7932, 0.838], ["O", 0.2842, 0.2985, 0.268], ["Mg", 0.5948, 0.3777, 0.2806], ["O", 0.0133, 0.407, 0.0367], ["O", 0.4064, 0.9987, 0.3101], ["Ti", 0.8005, 0.1775, 0.8364], ["O", 0.6449, 0.8031, 0.9607], ["O", 0.7883, 0.758, 0.1348], ["O", 0.1798, 0.855, 0.4102], ["Ti", 0.8683, 0.1529, 0.3484], ["O", 0.0397, 0.4159, 0.6864], ["O", 0.8664, 0.883, 0.548], ["Ti", 0.8543, 0.0395, 0.5896], ["O", 0.1101, 0.0848, 0.0076]]}, "structure_after_r2scan": {"lattice_angstrom": [[11.329, 0.201, 0.004], [0.201, 11.351, -0.092], [0.004, -0.092, 10.933]], "sites_fractional": [["O", 0.3852, 0.7085, 0.9446], ["O", 0.2098, 0.6627, 0.6235], ["Mg", 0.2957, 0.4611, 0.3239], ["O", 0.9533, 0.0297, 0.2805], ["O", 0.4472, 0.7712, 0.4637], ["O", 0.7108, 0.5756, 0.8344], ["O", 0.1172, 0.4356, 0.2631], ["O", 0.5892, 0.7309, 0.2369], ["O", 0.2806, 0.505, 0.79], ["Ti", 0.8857, 0.4585, 0.3874], ["O", 0.4502, 0.4764, 0.2258], ["Ti", 0.0472, 0.014, 0.1221], ["O", 0.7233, 0.4873, 0.3493], ["Ti", 0.4058, 0.5762, 0.8581], ["O", 0.9979, 0.7864, 0.2894], ["Ti", 0.7544, 0.6781, 0.9455], ["O", 0.7149, 0.558, 0.0579], ["Ti", 0.1285, 0.2652, 0.3058], ["Ti", 0.9491, 0.7649, 0.1328], ["O", 0.3052, 0.9607, 0.9676], ["O", 0.1284, 0.9285, 0.6455], ["O", 0.0596, 0.2008, 0.1723], ["Ti", 0.3414, 0.888, 0.4146], ["Ti", 0.8809, 0.3729, 0.6974], ["Ti", 0.1774, 0.7484, 0.2687], ["Mg", 0.2193, 0.3351, 0.7535], ["O", 0.5073, 0.4695, 0.9338], ["O", 0.6811, 0.6384, 0.5573], ["Ti", 0.3451, 0.5171, 0.6079], ["O", 0.927, 0.6574, 0.9708], ["Ti", 0.9742, 0.7351, 0.8339], ["Ti", 0.6603, 0.1608, 0.1224], ["Ti", 0.6272, 0.8457, 0.1304], ["Mg", 0.4552, 0.3579, 0.0708], ["Mg", 0.0028, 0.9087, 0.4198], ["O", 0.9853, 0.5597, 0.4652], ["O", 0.5263, 0.144, 0.6749], ["O", 0.3577, 0.8527, 0.7449], ["O", 0.7836, 0.0355, 0.7492], ["Mg", 0.682, 0.9084, 0.8119], ["O", 0.9559, 0.8992, 0.0499], ["O", 0.7744, 0.1084, 0.4657], ["Ti", 0.0344, 0.5111, 0.1489], ["Mg", 0.8126, 0.7385, 0.6242], ["O", 0.5238, 0.2137, 0.2124], ["O", 0.9104, 0.1721, 0.9508], ["O", 0.099, 0.6607, 0.1301], ["Mg", 0.7303, 0.6178, 0.2274], ["Mg", 0.4651, 0.9773, 0.6652], ["O", 0.3016, 0.1061, 0.1524], ["Ti", 0.3277, 0.947, 0.1462], ["O", 0.5945, 0.3316, 0.4445], ["O", 0.8849, 0.2187, 0.6841], ["Ti", 0.2082, 0.8097, 0.7103], ["O", 0.4125, 0.2334, 0.9566], ["O", 0.6413, 0.3442, 0.0793], ["O", 0.256, 0.6267, 0.3285], ["O", 0.8165, 0.4286, 0.5548], ["Ti", 0.0449, 0.2499, 0.0028], ["Ti", 0.6705, 0.4449, 0.9497], ["O", 0.6732, 0.1512, 0.9444], ["O", 0.7843, 0.3531, 0.842], ["O", 0.3308, 0.9908, 0.5443], ["O", 0.7756, 0.2075, 0.2262], ["O", 0.1701, 0.2823, 0.9165], ["O", 0.5998, 0.8438, 0.6562], ["Ti", 0.6416, 0.4619, 0.5307], ["Mg", 0.521, 0.1518, 0.8554], ["O", 0.8208, 0.7932, 0.8078], ["O", 0.1733, 0.1499, 0.4062], ["O", 0.4585, 0.6259, 0.71], ["O", 0.3353, 0.8006, 0.2418], ["O", 0.521, 0.9787, 0.8439], ["Ti", 0.3908, 0.1648, 0.2949], ["O", 0.9016, 0.5486, 0.2369], ["Mg", 0.4394, 0.6537, 0.2846], ["Mg", 0.2745, 0.1419, 0.9748], ["O", 0.2151, 0.4678, 0.5149], ["Ti", 0.0855, 0.5505, 0.5926], ["O", 0.418, 0.1963, 0.4532], ["Ti", 0.1723, 0.0735, 0.5659], ["O", 0.4688, 0.5371, 0.5004], ["O", 0.9993, 0.0688, 0.5207], ["O", 0.9536, 0.3046, 0.3753], ["O", 0.475, 0.8908, 0.084], ["Ti", 0.4237, 0.8687, 0.9121], ["O", 0.6042, 0.3882, 0.6631], ["O", 0.3737, 0.3587, 0.6441], ["Ti", 0.4994, 0.268, 0.5775], ["O", 0.1635, 0.9102, 0.1654], ["O", 0.6672, 0.0036, 0.1538], ["O", 0.9716, 0.6561, 0.6885], ["O", 0.1945, 0.1782, 0.6747], ["Ti", 0.5401, 0.7134, 0.591], ["O", 0.1204, 0.7884, 0.8481], ["O", 0.2865, 0.297, 0.2728], ["Mg", 0.5978, 0.3791, 0.271], ["O", 0.9934, 0.4048, 0.0344], ["O", 0.404, 0.9957, 0.3086], ["Ti", 0.8001, 0.1779, 0.8416], ["O", 0.6379, 0.7997, 0.9583], ["O", 0.7872, 0.76, 0.1355], ["O", 0.1804, 0.8582, 0.4097], ["Ti", 0.8738, 0.1547, 0.3475], ["O", 0.0374, 0.4216, 0.6911], ["O", 0.8682, 0.8831, 0.5457], ["Ti", 0.857, 0.0381, 0.5908], ["O", 0.108, 0.0809, 0.9928]]}, "run_times": ["r²SCAN and HSE06 on the channel's crystal in our DFT code (8 atoms): 8 s on 16 vCPUs (Intel Xeon).", "melt and quench of the insulator on the channel with PET-MAD, 10 runs (280 atoms): 852 to 2,344 s each on 16 vCPUs (AMD EPYC, Intel Xeon).", "r²SCAN relaxation of the stack in our DFT code, 10 runs (376 atoms): 196 to 450 s each on 16 vCPUs (AMD EPYC, Intel Xeon).", "melt, quench and vibrations of the glass with PET-MAD, on its energy's gradient, 6 runs (108 atoms): 3,245 to 3,509 s each on 4 vCPUs (AMD EPYC).", "r²SCAN relaxation of the glass in our DFT code, 6 runs (108 atoms): 197 to 455 s each on 16 vCPUs (AMD EPYC).", "levels of the glass in our DFT code, once with HSE06 and twice with dielectric-dependent PBE0, 6 runs (108 atoms): 265 to 633 s each on 16 vCPUs (AMD EPYC, Intel Xeon)."]}